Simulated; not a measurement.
{"property": "core-level binding energies and their shifts (XPS)", "surface": "bare Ir(111)", "species": "S (sulfur atom), adsorbed whole. It is bonded to 3 Ir of the surface, in a hollow with no atom of the next layer beneath it.", "structure_from": "r²SCAN+rVV10 in our DFT code relaxed it, after a search with a learned potential. It's the lowest structure found in which the adsorbate stays whole, and its reactions, which may lead lower, weren't searched for. In that functional it lies at -5.65 eV from the clean slab and the free adsorbate.", "series": ["Core levels after adsorption of single atoms on bare Ir(111), changing the element", "Core levels after adsorption of S on the close-packed faces of bare metals, changing the metal"], "slab": "The slab was cut from the bulk crystal, with 4 atomic layers. The lowest 2 are held at the bulk's places. Here its cell has 64 Ir and S in all, on 1.02 nm², which makes 0.98 of the added species per nm².", "definition": "A binding energy is the energy that takes one electron out of that atom's core shell, with the other electrons relaxed and the nuclei held, as in the main line of an X-ray photoelectron spectrum (XPS). It counts from the Fermi level. For a shift from a gas, the clean face's work function is added. A shift is this line less the other, so that a positive one is a higher binding energy. Its initial-state part is the change in the depth of the shell's Kohn–Sham level without a hole, and its final-state part is the rest, which is negative where the hole is better screened. Satellites, multiplets and vibrations are left out.", "method": "Plane-wave PAW DFT in VASP 6.6.1, in r²SCAN, RPBE and PBEsol, all on that one structure, with a cutoff of 450 eV, real-space projectors, Gaussian smearing of 0.15 eV, a shifted 3×3 mesh, and the Coulomb kernel cut off across the vacuum. The PAW files are Ir and S_GW. Each energy is the difference of two self-consistent total energies, with and without the hole (ΔSCF). The hole is spherical and has no spin, and the rest of the core is frozen. The runs have no spin. The electron goes to the Fermi level. Our own classical correction, for a charge and its mirror image with the calculated dipole, takes out the repulsion of the hole's periodic images. Charges are Bader's, from critic2, and count the hole's own. They're only a rough guide to a shift, since a hole makes its atom's basin swell, and the border between two atoms of one element moves easily. So a species' gain of Bader electrons overstates what the hole draws from the slab, most of all where its atom is bonded to the surface. A bond here is a distance within about 0.4 Å of the sum of two covalent radii.", "scale": "The calculation gives only differences, so each functional is made to match one measured line of each element, which no shift depends on: S 2p3/2 at 170.2 eV in H2S gas (as given by Jolly, 1980); Ir 4f7/2 at 60.8 eV from the Fermi level in iridium (as given by the X-Ray Data Booklet).", "known_errors": "Our lab check was on faces of metals, clean and with atoms or small molecules. r²SCAN missed 19 measured shifts of the substrate's own top atoms by 0.07 eV on average, or 20% of their mean size (RPBE by 0.06 eV and PBEsol by 0.06 eV), and by 0.1 at most, and had the right sign in 15 of the 15 of 0.2 eV or more. It missed 34 binding energies by 0.20 eV on average, or 0.05% (RPBE by 0.26 eV and PBEsol by 0.27 eV), and by 0.7 at most. In a change of those from one species or surface to another it missed by 0.29 eV, or 23% of the changes' mean size. That met our own marks. On the molecules by which we chose the PAW files, r²SCAN's shifts differed on average from those of all-electron PySCF, whose whole core relaxes, by 0.29 eV for S (6%; 6 molecules; 0.05 eV in the final-state part alone). No all-electron calculation has tested the frozen core of Ir. In tests on Al, Cu or Ru, a line moved by 0.02 eV on average and 0.07 at most with the holes twice as far apart, at the same coverage (6 holes, in PBEsol); by 0.01 eV on average and 0.02 at most with a finer k-mesh (6 holes, in PBEsol); by 0.04 eV on average and 0.14 at most with a cutoff of 600 eV and exact projectors (6 holes, in r²SCAN). At the top of a tall species the holes' distance moved one by 0.11 eV. No thicker slab of a metal was tested. No shift of a surface species from a free molecule was checked against measurements, and such a one also has the error of the face's vacuum level. The lines are for this coverage, and include the field of the species in the other cells. In three PBEsol tests outside metals, a quarter of the coverage moved a line by 0.14 to 0.37 eV, or 14 to 27% of the species' change to the vacuum level. A line also depends on its structure: bonds 0.02 Å shorter moved one molecule's Hf 4f by 0.22 eV.", "substrate": {"about": "Its own lines are of a hole in a supercell of 64 atoms of the bulk crystal, at the slab's calculated lattice. The scales' crystals have lattices of their own, so even a pure metal's line can differ a little from the one that sets its scale.", "binding_energy_eV": {"Ir 4f7/2": {"r²SCAN": 60.81, "RPBE": 60.81, "PBEsol": 60.81}}, "clean_face's_work_function_eV": {"r²SCAN": 5.56, "RPBE": 5.35, "PBEsol": 5.64}, "work_function_with_the_species_in_r²SCAN_eV": 5.47}, "lines": [{"line": "S 2p3/2", "atom": "S1", "which_is": "S, bonded to 3 Ir of the surface", "atoms_like_it_with_itself": 1, "bond_lengths_ang": {"surface Ir": [2.29, 2.29, 2.29]}, "height_over_the_clean_face's_outermost_heavy_atom_ang": 1.7, "binding_energy_eV": {"r²SCAN": 162.0, "RPBE": 162.09, "PBEsol": 162.18}, "shifts": [{"from": "free H2S's S bonded to 2 H", "eV": {"r²SCAN": -2.64, "RPBE": -2.76, "PBEsol": -2.38}, "initial-state_part_in_r²SCAN_eV": 2.02, "final-state_part_in_r²SCAN_eV": -4.66}], "in_r²SCAN": {"bader_charge_without_and_with_the_hole_e": [-0.21, -0.29], "species'_gain_of_bader_electrons_with_the_hole": 1.08, "correction_for_the_hole's_images_already_included_eV": 0.0}}, {"line": "Ir 4f7/2", "atom": "Ir2", "which_is": "surface Ir bonded to 9 Ir, and to S of the species", "atoms_like_it_with_itself": 3, "bond_lengths_ang": {"Ir": "2.68 to 2.79", "species S": [2.29]}, "height_over_the_clean_face's_outermost_heavy_atom_ang": 0.1, "binding_energy_eV": {"r²SCAN": 60.56, "RPBE": 60.56, "PBEsol": 60.56}, "shifts": [{"from": "the substrate's own line", "eV": {"r²SCAN": -0.25, "RPBE": -0.25, "PBEsol": -0.25}, "initial-state_part_in_r²SCAN_eV": -0.33, "final-state_part_in_r²SCAN_eV": 0.08}], "in_r²SCAN": {"bader_charge_without_and_with_the_hole_e": [0.02, -0.14], "correction_for_the_hole's_images_already_included_eV": 0.0}}], "agreement_of_the_functionals": {"shifts_whose_sign_they_agree_on": 2, "shifts_whose_sign_they_disagree_on": 0, "their_mean_span": "0.19 eV, or 13% of the shifts' mean size"}, "clean_face's_top_atoms'_binding_energies_in_r²SCAN_eV": ["Ir bonded to 9 Ir, 0.0 Å deep: 60.34", "Ir bonded to 12 Ir, 2.2 Å deep: 60.96"], "structure": {"about": "In Å, with z along the outward normal. The atoms with lines are numbered, and the rest of the species and the slab's nearest atoms follow.", "cell_ang": [[10.844, 0.0, 0.0], [-5.422, 9.391, 0.0], [0.0, 0.0, 19.0]], "atoms": ["S1 0.00 0.00 0.00", "Ir2 1.39 0.80 -1.63", "Ir 0.00 -1.61 -1.63", "Ir -1.40 0.81 -1.62", "Ir 4.07 0.79 -1.71", "Ir 2.71 3.13 -1.71", "Ir 2.70 1.56 -3.88", "Ir 1.35 -0.78 -3.87", "Ir 0.00 1.56 -3.87", "Ir 2.75 -1.59 -1.70", "Ir 0.00 3.18 -1.70"]}, "run_times": ["the ground state of a slab in VASP, in PBEsol and then RPBE and then r²SCAN (65 atoms): 1,811 s on 16 vCPUs (AMD EPYC).", "a core hole of a slab in VASP, in PBEsol and then RPBE and then r²SCAN, 2 runs (65 atoms): 1,320 to 1,910 s each on 16 vCPUs (AMD EPYC)."]}